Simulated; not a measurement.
{"formula": "MoN", "space_group": "P-6m2", "property": "orbital make-up of the electronic states", "method": {"name": "r²SCAN, with Löwdin's projections of the states", "program": "our DFT code", "known_error": "In our tests on 61 crystals, our DFT code and VASP agreed within 0.05 eV on a centre and 1 point on a share nine times in ten, but another choice of orbitals often changes a share by 10 to 60% of itself, and typically moves a centre by 0.1 eV, or by 0.3 for an early metal's d and 0.7 for a metal's p."}, "notes": ["Our DFT code projects the states on free atoms' orbitals, made orthogonal by Löwdin's method, and our own script averages over energy, so counts and shares are approximate.", "A shell's centre is the mean energy of the middle 80% of its filled states, over all its element's atoms, and its marks are the means around their 10% and 90% points. Its count includes its share of the bonds, so a formally empty shell has one too.", "What a shell has below the lowest energy that is counted, as in the 2s bands of N, O and F, is left out, so its count can be short.", "Energies are from the Fermi level, and states are counted down to −12 eV. A shell may have gaps between its marks, so its centre is a mean and needn't be a level. Weight in a distant band can pull a mark far out, and the centre too.", "Densities of states are of both spins, and are converged to about 5%, except beside narrow peaks and in dips. Those at the Fermi level are averaged over about 0.1 eV, so beside a steep edge they take in its tail.", "The rest of the states lies in shells that aren't named, such as most elements' outer s, or in no orbital, as between the atoms. Most metals' empty p shells aren't projected on, so their neighbours' counts and shares take in part of that weight."], "caution": "The crystal's structure or ground state is in some doubt; see the notes after the results.", "structure": {"cell": {"a": 2.862, "c": 2.84}, "sites": [["Mo", "1a", 0, 0, 0], ["N", "1d", "1/3", "2/3", 0.5]], "relaxed_in": "r²SCAN", "starting_structure": "a calculated one from the Open Quantum Materials Database"}, "values": {"filled_shells": {"Mo 4d": {"electrons_per_atom": 4.5, "centre_eV": -4.49, "lower_mark_eV": -8.4, "upper_mark_eV": -0.6}, "N 2p": {"electrons_per_atom": 4.0, "centre_eV": -6.74, "lower_mark_eV": -8.8, "upper_mark_eV": -4.4}}, "states_at_the_fermi_level_per_eV_per_atom": 0.53, "mean_states_per_eV_per_atom_in_ranges_from_the_fermi_level": {"−1.5 to 0 eV": 0.31, "−0.3 to 0 eV": 0.5, "0 to 0.3 eV": 0.6, "0 to 1.5 eV": 0.75}, "shares_at_the_fermi_level_percent": {"Mo 4d": 82, "N 2p": 14, "the rest": 4}, "states_at_the_fermi_level_per_eV_per_atom_of_its_element": {"Mo 4d": 0.87, "N 2p": 0.14}}, "ground_state": {"method": "r²SCAN", "program": "our DFT code", "energy_above_hull_meV_per_atom": 140, "magnetic_order": "none"}, "notes_on_the_results": {"notes": ["Within 1.5 eV of the Fermi level the density of states, per eV and atom and averaged over about 0.1 eV, is highest (0.94) at +0.75 eV. Within 1.5 eV of the Fermi level it is lowest (0.081) at the lower end of that range.", "The remaining notes are on the crystal's structure and ground state.", "Another structure of this formula, a measured one (COD 1532798) in space group P6_3mc, lies 107 meV per atom below the crystal."]}, "run_times": {"this_property": ["Our DFT code, r²SCAN single point with density of states (2 atoms, 2,352 k-points, 15,548-point k-mesh for the density of states): 7 s on 4 vCPUs (AMD EPYC)."]}}